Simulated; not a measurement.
{"formula": "Sr2MgSb2", "space_group": "Cmc2_1", "property": "electronic permittivity and Born charges", "method": {"name": "HSE06 perturbation theory, with the ions held, on the structure from r²SCAN+rVV10", "program": "dft", "known_error": "In our tests of HSE06 on 19 crystals without moments, the electronic permittivity was typically 2% from the measured one, and at worst 35% too low."}, "notes": ["The indices and the reflectance, at normal incidence, hold well below the gap and above the vibrations, and the polarisability is by Clausius and Mossotti's relation. A single permittivity is a mean over directions, and the single index and the reflectance follow from the mean electronic permittivity. The principal indices are listed lowest first, and the birefringence is their spread.", "Tensors have x along a and y in the plane of a and b, and a Born tensor is that of the atom at its site's listed position, with a row for each direction of the field. An element's sites are numbered in the structure's order.", "The structure's stability wasn't tested in HSE06.", "The values leave out spin–orbit coupling.", "The remaining notes are on the crystal's structure and ground state.", "Without spin–orbit coupling, a narrow gap in r²SCAN+rVV10 of a compound of Sb, Te, Hg or Tl can be too wide as well as too narrow.", "With spin–orbit coupling a gap in r²SCAN+rVV10 is usually too narrow, so it needn't be nearer the real one than the gap without."], "caution": "Some of these results are doubtful; see the notes after them.", "values": {"electronic_permittivity": 8.24, "refractive_index": 2.87, "principal_refractive_indices": [2.845, 2.856, 2.91], "birefringence": 0.065, "reflectance_below_the_gap": 0.234, "electronic_polarisability_Å3_per_formula_unit": 28.5, "electronic_permittivity_tensor": [[8.47, 0, 0], [0, 8.1, 0], [0, 0, 8.16]], "born_charges_e": [{"site": "Sr1", "mean": 2.02, "tensor": [[2.29, 0, 0], [0, 1.5, -0.17], [0, -0.12, 2.28]]}, {"site": "Sr2", "mean": 2.42, "tensor": [[2.35, 0, 0], [0, 2.98, -0.4], [0, -0.46, 1.93]]}, {"site": "Mg", "mean": 1.7, "tensor": [[1.99, 0, 0], [0, 1.47, -0.1], [0, 0.17, 1.65]]}, {"site": "Sb1", "mean": -3.06, "tensor": [[-3.34, 0, 0], [0, -3.14, -0.21], [0, -0.04, -2.7]]}, {"site": "Sb2", "mean": -3.08, "tensor": [[-3.29, 0, 0], [0, -2.8, 0.43], [0, 0.23, -3.16]]}]}, "structure": {"cell": {"a": 4.766, "b": 17.834, "c": 7.938}, "sites": [["Sr", "4a", 0, 0.0293, 0], ["Sr", "4a", 0, 0.2027, 0.3264], ["Mg", "4a", 0, 0.4051, 0.1545], ["Sb", "4a", 0, 0.1713, 0.7423], ["Sb", "4a", 0, 0.4364, 0.7891]], "relaxed_in": "r²SCAN+rVV10", "starting_structure": "a calculated one, made by putting other elements into a structure from the Materials Project or the Crystallography Open Database and relaxing it with the learned potential PET-OMat"}, "ground_state": {"method": "r²SCAN+rVV10", "program": "dft", "energy_above_hull_meV_per_atom": 0, "magnetic_order": "none"}, "notes_on_the_results": {"notes": ["Those differ slightly, which adds to the error of any difference between the runs, and can by itself fail a check.", "The field's k-mesh was a little too coarse. So HSE06's response is corrected by two thirds of the change that r²SCAN shows from that mesh to a converged one, since HSE06's electronic permittivity changed by about that share in our tests. Uncorrected, the mean electronic permittivity is 7.97.", "Where the gap without exact exchange is narrow or closed, as it is here, HSE06's electronic permittivity can be far off."]}, "run_times": {"this_property": ["HSE06 single point (10 atoms, 24 k-points): 26 s on 16 vCPUs (AMD EPYC).", "HSE06 DFPT permittivity and Born charges with their ground state (10 atoms, 24 k-points): 15 min on 32 vCPUs (AMD EPYC).", "r²SCAN DFPT permittivity and Born charges with their ground state (10 atoms, 24 k-points): 51 s on 16 vCPUs (AMD EPYC).", "r²SCAN DFPT permittivity and Born charges with their ground state (10 atoms, 80 k-points, 270-point k-mesh for the density and further k-points of its own for the field's response): 58 s on 16 vCPUs (AMD EPYC).", "Together these used 8.4 vCPU-hours."]}}